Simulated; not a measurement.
{"formula": "EuUI6", "space_group": "C2/c", "property": "one free layer's structure and bands, and the energy to peel it off the crystal", "method": {"name": "r²SCAN+rVV10, with HSE06 for the gap that is marked so", "program": "our DFT code", "known_error": "Layers with moments or a Hubbard U are all but untested against measurement, and in our tests of r²SCAN+rVV10 on others its exfoliation energies lay within the wide scatter of measurements for three crystals and 35% under the one measurement for a fourth, the gaps of 11 monolayers were on average a fifth narrower than tunnelling spectra give on a substrate (which itself narrows them), and the ionisation energies of three dichalcogenides were within 0.15 eV of the usual values on a substrate, so that with the narrow gaps their affinities came out 0.4 to 0.6 eV too large, while wide-gap BN's ionisation energy was 1.5 eV too small. Those tests were all without HSE06."}, "notes": ["Here k is in the reciprocal vectors of the layer's cell.", "The f electrons may fill other orbitals in each run in HSE06 or with spin–orbit coupling, which isn't checked, so those gaps are less sure.", "The layer's other figures leave out spin–orbit coupling.", "The free layer keeps the order of spins that it has within the crystal, and no other was tried.", "With f moments and little or no gap, the free layer can settle with other f orbitals filled than the crystal has, which isn't checked directly, and which probably made an exfoliation energy about 75% too large in one test.", "The shortest contact between the crystal's layers is I–I.", "The layer was relaxed with about 14 Å of vacuum between its images, keeping its symmetry, and wasn't tested for distortions or unstable vibrations. Its cell is converged to about 0.3% by its stress, with any steps made between relaxations in fixed cells.", "The space group and the ground state are the bulk crystal's, as are the sizes of the errors in the later notes, though their warnings about the method hold for the layer too.", "The remaining notes are on the crystal's structure and ground state.", "r²SCAN can make the volume of a compound of divalent Eu 5% too small.", "A partly filled 5f shell has several states in r²SCAN, and a calculation can end in one that is up to 0.1 eV per atom above the lowest, with another gap and another ranking of the magnetic orders.", "The ground state's moments on uranium are the spins alone, without the orbital moments that spin–orbit coupling brings. The real moments on uranium, and their order, may be quite different, or they may vanish.", "The ground state's band edges weren't searched for again with spin–orbit coupling, so its gap with that may be too wide. The ground state's two gaps alone don't show whether spin–orbit coupling has inverted the bands.", "r²SCAN+rVV10 can choose the wrong magnetic order, or give one to a crystal that really has none."], "caution": "Some of these results are doubtful; see the notes after them.", "structure": {"free_layer": {"layer_group_in_its_standard_setting": "c211", "cell": {"a": 7.731, "b": 7.731, "gamma": 119.84}, "columns": ["element", "x", "y", "height_Å", "moment_within_its_sphere_μB"], "atoms": [["Eu", 0.9986, 0.0014, 0.0, 6.75], ["U", 0.6652, 0.3348, 0.0, 2.26], ["I", 0.9815, 0.3322, -1.801, -0.04], ["I", 0.6691, 0.6553, -1.795, -0.04], ["I", 0.3475, 0.0193, -1.79, -0.05], ["I", 0.9807, 0.6525, 1.79, -0.05], ["I", 0.3447, 0.3309, 1.795, -0.04], ["I", 0.6678, 0.0185, 1.801, -0.04]], "relaxed_in": "r²SCAN+rVV10"}, "bulk_crystal": {"cell": {"a": 7.745, "b": 13.294, "c": 14.244, "beta": 100.21}, "sites": [["Eu", "4e", 0, 0.0809, 0.25], ["U", "4e", 0, 0.4162, 0.25], ["I", "8f", 0.1148, 0.2564, 0.1217], ["I", "8f", 0.1169, 0.4221, 0.6249], ["I", "8f", 0.1384, 0.0842, 0.6214]], "relaxed_in": "r²SCAN+rVV10", "starting_structure": "a calculated one from the Open Quantum Materials Database"}}, "values": {"exfoliation_energy_meV_per_Å2": 10.6, "exfoliation_energy_meV_per_atom": 68, "exfoliation_energy_from_a_better_stacking_meV_per_Å2": 11.2, "layer_band_gap_eV": 0.12, "layer_gap_is_direct": null, "layer_least_direct_gap_within_one_spin_eV": 0.12, "layer_least_direct_gap_at": "k = (0.5, 0)", "layer_band_gap_hse06_eV": 1.43, "layer_band_gap_with_spin_orbit_eV": 0.08, "layer_ionisation_energy_eV": 5.37, "layer_electron_affinity_eV": 5.26, "layer_magnetic_order": "ferromagnetic", "layer_net_moment_μB_per_formula_unit": 9.0, "layer_thickness_between_outermost_nuclei_Å": 3.6, "layer_strain_when_freed_percent": {"least": 0.1, "greatest": 0.6}, "layer_spacing_in_the_crystal_Å": 7.01, "shortest_contact_between_layers_Å": 4.24}, "ground_state": {"method": "r²SCAN+rVV10", "program": "our DFT code", "energy_above_hull_meV_per_atom": 0, "magnetic_order": "ferromagnetic", "kind_of_order_is_decided_in_this_method": false}, "notes_on_the_results": {"notes": ["Those differ slightly, which adds to the error of any difference between the runs, and can by itself fail a check.", "By an estimate from runs of rigid layers, the crystal would gain 0.5 meV/Å² by sliding its layers to another stacking.", "The layer's gap comes out indirect, with its valence top at a point near k = (0.3, 0.3) and its conduction bottom at k = (0.5, 0), but by under 0.1 eV, too little for the method to settle.", "In HSE06, by our DFT code, at the same positions and without spin–orbit coupling, the layer's gap is 1.43 eV. With divalent europium this gap depends on the code: VASP's is usually about 0.3 eV narrower than our DFT code's. The crystal's gap in HSE06 is 1.37 eV.", "In our DFT code's r²SCAN+rVV10, the layer's gap is 0.08 eV with spin–orbit coupling and 0.12 eV without. The gaps alone don't show whether it has inverted the bands. The run with the coupling was started with the spins along the layer's normal.", "The remaining notes are on the crystal's structure and ground state.", "The magnetic order is undecided, since the lowest states are too close to rank with confidence.", "r²SCAN puts europium's filled 4f states too high, so the real gap may be much wider than r²SCAN's. r²SCAN puts the filled 5f levels of uranium too high and the empty ones too low, so the real gap may be much wider than r²SCAN's, as it was by 1.5 to 2 eV in our tests of three dioxides."]}, "run_times": {"this_property": ["Our DFT code, r²SCAN+rVV10 single point, with its SCF unconverged (16 atoms, 320 k-points, spin-polarised): 18 min on 16 vCPUs (AMD EPYC).", "Our DFT code, r²SCAN+rVV10 single point (16 atoms, 320 k-points, spin-polarised): 59 min on 32 vCPUs (Intel Xeon).", "Our DFT code, r²SCAN+rVV10 single point, 7 runs (spin-polarised): from 69 s (8 atoms, 64 k-points, cell with vacuum) to 11 min (16 atoms, 320 k-points) on 16 vCPUs (AMD EPYC), summing to 55 min.", "Our DFT code, r²SCAN+rVV10 single point (8 atoms, 16 k-points, spin-polarised, cell with vacuum): 82 s on 4 vCPUs (AMD EPYC).", "Our DFT code, r²SCAN+rVV10 relaxation in a fixed cell, 4 runs (8 atoms, 64 k-points, spin-polarised, cell with vacuum): from 66 s to 86 s (both of those: 4 steps) on 16 vCPUs (AMD EPYC), summing to 5.1 min.", "Our DFT code, r²SCAN+rVV10 single point with band energies, 5 runs (8 atoms, 16 k-points, spin-polarised, cell with vacuum): from 31 s (bands at 15 k-points) to 83 s (bands at 53 k-points) on 16 vCPUs (AMD EPYC), summing to 4.9 min.", "Our DFT code, HSE06 single point with band energies, 4 runs (12 k-points, spin-polarised): from 18 min (8 atoms, bands at 5 k-points, cell with vacuum) to 28 min (16 atoms, bands at 3 k-points) on 32 vCPUs, summing to 89 min.", "Our DFT code, PBEsol+U single point, 5 runs (4 k-points, spin-polarised): from 18 s (8 atoms, cell with vacuum) to 5.4 min (16 atoms) on 4 vCPUs (AMD EPYC), summing to 8.0 min.", "Our DFT code, PBEsol+U search for the lowest filling of the orbitals, 2 runs (4 k-points, spin-polarised, light settings): 97 s (8 atoms, cell with vacuum) and 3.8 min (16 atoms) on 4 vCPUs (AMD EPYC).", "Our DFT code, r²SCAN+rVV10+SOC single point with band energies, 2 runs (8 atoms, 16 k-points, cell with vacuum): 11 min (bands at 15 k-points) and 17 min (with a search for the band edges over many further k-points) on 16 vCPUs (AMD EPYC).", "Together these used 110 vCPU-hours."]}}